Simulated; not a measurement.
{"formula": "SrZrGe2O7", "space_group": "C2", "property": "electronic permittivity and Born charges", "method": {"name": "HSE06 perturbation theory, with the ions held, on the structure from r²SCAN", "program": "dft", "known_error": "In our tests of HSE06 on 19 crystals without moments, the electronic permittivity was typically 2% from the measured one, and at worst 35% too low."}, "notes": ["The indices and the reflectance, at normal incidence, hold well below the gap and above the vibrations, and the polarisability is by Clausius and Mossotti's relation. A single permittivity is a mean over directions, and the single index and the reflectance follow from the mean electronic permittivity. The principal indices are listed lowest first, and the birefringence is their spread.", "Tensors have x along a and y in the plane of a and b, and a Born tensor is that of the atom at its site's listed position, with a row for each direction of the field. An element's sites are numbered in the structure's order.", "The structure's stability wasn't tested in HSE06.", "The remaining notes are on the crystal's structure and ground state.", "The gap in r²SCAN is typically 20 to 30% too narrow, by our tests."], "structure": {"cell": {"a": 7.211, "b": 8.888, "c": 4.859, "beta": 100.09}, "sites": [["Sr", "2a", 0, 0, 0], ["Zr", "2a", 0, 0.5952, 0], ["Ge", "4c", 0.2166, 0.2725, 0.4275], ["O", "2b", 0, 0.1961, 0.5], ["O", "4c", 0.1225, 0.7788, 0.2642], ["O", "4c", 0.1776, 0.4395, 0.2353], ["O", "4c", 0.2182, 0.6301, 0.7848]], "relaxed_in": "r²SCAN", "starting_structure": "a calculated one from the Open Quantum Materials Database"}, "values": {"electronic_permittivity": 3.27, "refractive_index": 1.81, "principal_refractive_indices": [1.789, 1.804, 1.83], "birefringence": 0.041, "reflectance_below_the_gap": 0.083, "electronic_polarisability_Å3_per_formula_unit": 15.8, "electronic_permittivity_tensor": [[3.32, 0, 0.06], [0, 3.26, 0], [0.06, 0, 3.23]], "born_charges_e": [{"site": "Sr", "mean": 2.51, "tensor": [[2.67, 0, 0.25], [0, 2.61, 0], [0.21, 0, 2.24]]}, {"site": "Zr", "mean": 5.32, "tensor": [[5.58, 0, 0.06], [0, 5.21, 0], [0.2, 0, 5.16]]}, {"site": "Ge", "mean": 3.61, "tensor": [[3.7, -0.34, -0.01], [-0.36, 3.44, -0.36], [-0.04, -0.14, 3.69]]}, {"site": "O1", "mean": -1.99, "tensor": [[-3.07, 0, 0.42], [0, -1.41, 0], [0.51, 0, -1.49]]}, {"site": "O2", "mean": -2.13, "tensor": [[-1.73, -0.27, -0.73], [-0.23, -2.1, -0.37], [-0.74, -0.46, -2.57]]}, {"site": "O3", "mean": -2.19, "tensor": [[-1.78, 0.62, -0.37], [0.72, -2.77, 1.13], [-0.46, 1.01, -2.02]]}, {"site": "O4", "mean": -2.21, "tensor": [[-2.79, -0.41, 0.74], [-0.36, -1.78, 0.61], [0.78, 0.63, -2.06]]}]}, "ground_state": {"method": "r²SCAN", "program": "dft", "energy_above_hull_meV_per_atom": 12, "magnetic_order": "none"}, "run_times": {"this_property": ["HSE06 single point (11 atoms, 16 k-points): 10 s on 16 vCPUs (AMD EPYC).", "HSE06 DFPT permittivity and Born charges with their ground state (11 atoms, 16 k-points, further k-points of its own for the field's response): 38 s on 16 vCPUs (AMD EPYC).", "Together these used 13 vCPU-minutes."]}}